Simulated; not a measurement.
{"step": "Si–H + HF → Si–F + H₂", "site": "a dangling bond on Si, backed by three O", "place": "4.3 Å into the amorphous SiO₂ from interface 2, strained Si₀.₇₅Ge₀.₂₅(110) under SiO₂", "stack": "SiO₂ on strained Si₀.₇₅Ge₀.₂₅(110)", "series": ["a molecule that takes the H off one passivated site (at H127, a dangling bond on Si, backed by three O) in a stack of SiO₂ on strained Si₀.₇₅Ge₀.₂₅(110), by the molecule", "the step X–H + HF → X–F + H₂ (X is the site's own atom), at the dangling bonds in a stack of SiO₂ on strained Si₀.₇₅Ge₀.₂₅(110)", "X–H + HF → X–F + H₂ (X is the site's own atom), at the dangling bond that H127 leaves in a stack of SiO₂ on Si(110), and in stacks of the same bonding, by the channel's share of Ge"], "model": "The clean cell has 231 atoms and is 10.9 × 11.5 Å in the plane. It repeats 19 Å of Si₀.₇₅Ge₀.₂₅ and 12 Å of amorphous SiO₂, with no vacuum. In the plane the Si₀.₇₅Ge₀.₂₅ has r²SCAN's lattice constant of Si (a = 5.444 Å). The alloy has its share of Ge in each plane, at random, but its atoms that bond to the film's anions are all Si, and so are those that bear H. Its band edges are those of a 16-atom cell, which in r²SCAN lay within 0.06 eV (about 10% of the gap) of the mean of six random 64-atom ones. The film is one small, fully bonded network of about 2.3 g/cm³, which stands in for the glass. The channel's atoms with one, two and three bonds to O number 10, 1 and 0 at interface 1, and 10, 0 and 0 at interface 2. The cell has the bonds of a model of SiO₂ on Si(110). That is one of 48 networks that were annealed by switching bonds under a model of springs, with six H atoms on chosen sorts of site. The learned potential PET-MAD relaxed the lowest, and r²SCAN chose among eight for a low energy, a clean gap, a small field in the channel and a usual density. The cell was aged until 47 anneals and pushes with PET-MAD proposed nothing that r²SCAN put 0.01 eV lower. r²SCAN then relaxed its atoms and its period. A real interface has many local structures, and this is only one.", "method": "Plane-wave PAW DFT in our DFT code, with waves that fade out about a cutoff of 510 eV and end at 561, the one k-point (¼, ¼, ¼) and 0.01 eV of Gaussian smearing. A model of springs sketched routes for this step, with its possible partners and the sides from which they meet. A learned potential followed those, and proposed 4 routes. The meta-GGA r²SCAN took a single point at each one's top, and relaxed the ends of each, with all atoms free in a fixed lattice. It ran a climbing-image nudged elastic band of five inner images on 3 of them, and the one with about the lowest top is given, with a preference for the named bonds and for low ends. The screened hybrid HSE06 then relaxed that route's ends and band again. The values in the double range-separated hybrid HISS are single points on HSE06's structures. The values in r²SCAN+rVV10 and the GGA RPBE are single points on r²SCAN's structures. The periodic images of each stage's fitted dipole are removed by this study's own model of layered dielectrics. Every functional's start, top and end were solved with a search for lower electronic states. This is one step at one site of one model, and another mechanism can be lower. The energies have no vibrations, tunnelling or temperature.", "known_errors": "Against 10 measured activation energies of H₂'s reaction with dangling bonds and of the H's loss, with zero-point terms, HSE06 was 0.35 eV off on average (16% of their size). That missed our marks, but beat predicting no change between like cases. The others' mean misses were: HISS 0.36 eV (17%), r²SCAN 0.39 eV (18%). At the Si and Ge of a channel, its barriers counted from H₂ in the gas were on average 0.33 eV too low (21%), and its energies to free an H atom 0.48 eV too high (18%). Some of the measured barriers count from H₂ dissolved in the oxide, which could move that first error by 0.1 eV (6%) either way. Those are all in Si, SiGe, SiC or SiO₂, and no other material's, passivant's or step's energy was checked. In 162 cases drawn at random, a wider search from another seed found a top over 0.1 eV lower in r²SCAN for 11, by up to 1.05 eV (65% of its barrier). In 124 cases, VASP's r²SCAN barrier on the same structures differed by 0.01 eV on average (0.9%). A site alone was relaxed once from the clean stack's structure, with no search for lower forms. ", "notes": ["In r²SCAN another route's end, with the products placed otherwise, lies 0.13 eV under this one's, so the barrier from there is that much higher."], "conventions": "The reaction energy is the end's less the start's. Each is this route's own local minimum, with the reactants or the products side by side, and their lowest form can lie well under it. Atoms keep their numbers in the clean stack, but for added ones and the site's own H, which follow those, and z runs across the layers. Each near atom is given in one periodic image, so a bond may cross the cell's edge. An IAO charge is an atom's charge in our DFT code's intrinsic atomic orbitals.", "bonds_in_HSE06": {"broken": ["Si126–H232", "F233–H234"], "formed": ["Si126–F233", "H232–H234"]}, "barrier_eV": {"HSE06": 1.71, "HISS": 1.82, "r²SCAN": 1.57, "r²SCAN+rVV10": 1.55, "RPBE": 1.6}, "reverse_barrier_eV": {"HSE06": 2.45, "HISS": 2.64, "r²SCAN": 2.45, "r²SCAN+rVV10": 2.43, "RPBE": 2.28}, "reaction_energy_eV": {"HSE06": -0.74, "HISS": -0.82, "r²SCAN": -0.88, "r²SCAN+rVV10": -0.88, "RPBE": -0.68}, "eV over the neutral passivated site alone and HF in the gas": {"start": {"HSE06": -0.18, "HISS": -0.23, "r²SCAN": -0.33, "r²SCAN+rVV10": -0.48, "RPBE": 0.18}, "top": {"HSE06": 1.53, "HISS": 1.59, "r²SCAN": 1.24, "r²SCAN+rVV10": 1.08, "RPBE": 1.78}, "end": {"HSE06": -0.92, "HISS": -1.05, "r²SCAN": -1.21, "r²SCAN+rVV10": -1.36, "RPBE": -0.5}}, "eV over the neutral passivated site alone and H₂ in the gas": {"start": {"HSE06": 1.07, "HISS": 1.1, "r²SCAN": 1.12, "r²SCAN+rVV10": 1.02, "RPBE": 1.28}, "top": {"HSE06": 2.77, "HISS": 2.91, "r²SCAN": 2.69, "r²SCAN+rVV10": 2.57, "RPBE": 2.88}, "end": {"HSE06": 0.32, "HISS": 0.27, "r²SCAN": 0.24, "r²SCAN+rVV10": 0.14, "RPBE": 0.6}}, "reaction_energy_between_the_separated_parts_eV": {"HSE06": -1.24, "HISS": -1.32, "r²SCAN": -1.45, "r²SCAN+rVV10": -1.5, "RPBE": -1.11}, "agreement_of_the_functionals": {"spread_of_the_barrier": "0.27 eV, or 16% of HSE06's barrier", "all_give_the_reaction_energy_one_sign": true}, "paths": {"HSE06": {"distance_along_it_angstrom": [0.0, 2.18, 4.23, 6.66, 9.08, 10.77, 12.55], "uncorrected_energy_eV": [0.0, 0.08, 0.47, 1.71, -0.45, -0.65, -0.74], "lengths_angstrom": {"Si126–H232": [1.46, 1.46, 1.46, 1.64, 2.89, 3.18, 3.2], "Si126–F233": [3.35, 3.31, 2.6, 1.9, 1.57, 1.57, 1.57], "H232–H234": [3.15, 3.36, 2.76, 0.99, 0.74, 0.74, 0.74], "F233–H234": [0.96, 0.94, 0.93, 1.17, 2.15, 2.13, 2.51]}}, "r²SCAN": {"distance_along_it_angstrom": [0.0, 1.73, 3.57, 6.05, 8.31, 10.64, 12.06], "uncorrected_energy_eV": [0.0, 0.21, 0.36, 1.57, -0.55, -0.81, -0.88], "lengths_angstrom": {"Si126–H232": [1.46, 1.46, 1.46, 1.64, 2.86, 3.21, 3.19], "Si126–F233": [3.33, 3.28, 2.66, 1.92, 1.57, 1.57, 1.57], "H232–H234": [3.13, 2.96, 2.8, 0.99, 0.74, 0.74, 0.74], "F233–H234": [0.96, 0.93, 0.93, 1.18, 2.13, 2.15, 2.52]}}}, "hydrogen's_vibrations_in_r²SCAN": {"moving_atoms_with_all_others_held": ["H232", "H234"], "harmonic_modes_per_cm": {"start": [734, 818, 838, 962, 2307, 3116], "top": ["794i", 398, 1102, 1260, 1854, 2036], "end": [185, 269, 282, 375, 569, 4471]}, "zero_point_energy_to_add_eV": {"barrier": {"H": -0.132, "D": -0.093}, "reverse_barrier": {"H": 0.031, "D": 0.022}, "reaction_energy": {"H": -0.163, "D": -0.115}}}, "rates": {"about": "Estimates as (kT/h) exp(−barrier/kT), with any zero-point term above, and with no entropy or tunnelling. They are for atoms that already lie as at that end, so the supply of a reactant isn't in them. A barrier under 0.15 eV has none, nor has a path with no top between its ends, or an end that is held or that lies over a dip. The isotope ratio is from the harmonic partition functions of the modes above. An error of 0.1 eV is a factor of 18 at 125 °C, and of 6 at 400 °C.", "forward at 125 °C": {"log10_per_second": {"HSE06": -7.1, "HISS": -8.4, "r²SCAN": -5.3, "r²SCAN+rVV10": -5.0, "RPBE": -5.7}, "spread_in_decades": 3.4, "rate_over_that_with_D_for_every_moving_H": 3.2}, "forward at 400 °C": {"log10_per_second": {"HSE06": 1.3, "HISS": 0.5, "r²SCAN": 2.4, "r²SCAN+rVV10": 2.5, "RPBE": 2.2}, "spread_in_decades": 2.0, "rate_over_that_with_D_for_every_moving_H": 2.2}, "reverse at 125 °C": {"log10_per_second": {"HSE06": -18.5, "HISS": -20.9, "r²SCAN": -18.5, "r²SCAN+rVV10": -18.2, "RPBE": -16.3}, "spread_in_decades": 4.6, "rate_over_that_with_D_for_every_moving_H": 1.6}, "reverse at 400 °C": {"log10_per_second": {"HSE06": -5.4, "HISS": -6.9, "r²SCAN": -5.4, "r²SCAN+rVV10": -5.3, "RPBE": -4.2}, "spread_in_decades": 2.7, "rate_over_that_with_D_for_every_moving_H": 1.8}}, "electrons_in_HSE06": {"gap of Si₀.₇₅Ge₀.₂₅, eV": 0.9, "start": {"iao_charges": {"H232": -0.15, "F233": -0.49, "H234": 0.45, "Si126": 1.58}}, "top": {"iao_charges": {"H232": -0.13, "F233": -0.51, "H234": 0.32, "Si126": 1.73}}, "end": {"iao_charges": {"H232": -0.01, "F233": -0.54, "H234": 0.01, "Si126": 1.91}}}, "ends_in_HSE06": {"start": [{"atom": "H232", "bonds_angstrom": {"Si126": 1.46}}, {"atom": "F233", "bonds_angstrom": {"H234": 0.955}}, {"atom": "H234", "bonds_angstrom": {"F233": 0.955}}, {"atom": "Si126", "bonds_angstrom": {"H232": 1.46, "O208": 1.584, "O172": 1.606, "O204": 1.662}, "bond_angles_degrees": [106.7, 108.4, 108.4, 110.3, 111.1, 111.8]}], "end": [{"atom": "H232", "bonds_angstrom": {"H234": 0.738}}, {"atom": "F233", "bonds_angstrom": {"Si126": 1.567}}, {"atom": "H234", "bonds_angstrom": {"H232": 0.738}}, {"atom": "Si126", "bonds_angstrom": {"F233": 1.567, "O208": 1.586, "O172": 1.6, "O204": 1.613}, "bond_angles_degrees": [107.5, 108.6, 109.3, 109.5, 110.0, 111.8]}]}, "near_atoms_in_HSE06_angstrom": {"start": {"H234": [2.08, -2.02, -0.43], "H232": [-0.47, -0.22, 0.01], "F233": [2.93, -1.59, -0.37], "Si126": [-0.29, -1.57, 0.54], "O164": [1.09, 1.85, 1.22], "O172": [0.47, -1.54, 1.96], "O204": [0.6, -2.49, -0.51], "O208": [-1.68, -2.31, 0.74], "O194": [-0.07, -1.35, -2.7], "O206": [-1.71, 2.3, -1.42], "O190": [1.94, 0.31, -2.64], "O218": [-1.11, 1.91, 2.67], "Si132": [0.63, -0.12, -3.45], "Si139": [0.19, -2.79, -2.08], "O201": [3.05, 1.59, -0.65], "O180": [-0.46, 1.06, -3.46], "O212": [2.82, -0.39, 2.22], "Si143": [1.89, -1.63, 2.68], "Si141": [-0.98, 2.46, -2.86], "Si138": [3.13, 1.32, -2.25], "O162": [-3.79, 1.73, 0.08], "Si158": [-3.15, 2.84, -0.89], "O210": [-1.16, -3.65, -2.18], "Si147": [-2.96, -3.25, 0.83], "O199": [2.64, -3.01, 2.3], "O215": [-4.12, -2.46, 0.03], "O163": [1.41, -3.61, -2.78], "O167": [-4.4, -0.72, -1.98], "Si140": [-4.6, -2.27, -1.52], "O211": [5.21, 0.4, 1.39], "O128": [4.79, -2.79, -1.74], "H129": [4.07, -2.38, -1.25], "O223": [-4.0, 1.16, -3.85]}, "top, those over 0.1 Å from the start": {"H234": [0.0, 0.0, 0.0], "H232": [-0.94, -0.24, 0.23], "F233": [1.09, -0.42, -0.11], "Si126": [-0.18, -1.67, 0.55], "O172": [0.45, -1.63, 2.03], "O204": [0.45, -2.74, -0.49], "O194": [0.0, -1.34, -2.62], "O190": [2.02, 0.33, -2.74], "O210": [-1.27, -3.58, -2.29], "O128": [4.65, -2.4, -1.57], "H129": [4.23, -3.26, -1.6]}, "end, those over 0.1 Å from the start": {"H234": [-2.39, -0.29, -1.29], "H232": [-1.95, -0.5, -1.85], "F233": [-0.3, -0.18, 0.11], "Si126": [-0.25, -1.67, 0.6], "O172": [0.46, -1.68, 2.03], "O208": [-1.73, -2.22, 0.76], "O212": [2.84, -0.48, 2.14], "O210": [-1.22, -3.56, -2.19], "O167": [-4.6, -0.75, -1.95], "Si140": [-4.73, -2.28, -1.45], "O128": [4.59, -2.63, -1.56], "H129": [4.25, -3.52, -1.58]}}, "other_routes_in_r²SCAN": ["Its top lies 0.01 eV over the given one's.", "Its top lies 0.00 eV over the given one's."], "run_times": ["r²SCAN relaxation in our DFT code (231 atoms): 51 s on 16 vCPUs (AMD EPYC).", "r²SCAN single point with a search for lower states in our DFT code, 5 runs (231 to 233 atoms): 106 to 207 s each on 16 vCPUs (AMD EPYC, Intel Xeon).", "sketches of the reaction's routes from a model of springs: 5 s on 2 vCPUs (AMD EPYC).", "searches for saddles and their ends with a learned potential, and not DFT (233 atoms): 124 s on one shared H100.", "r²SCAN single point in our DFT code, 4 runs (233 atoms): 47 to 256 s each on 16 vCPUs (AMD EPYC, Intel Xeon).", "r²SCAN relaxation of a reaction's end in our DFT code, 9 runs (231 to 233 atoms): 97 to 174 s each on 16 vCPUs (AMD EPYC, Intel Xeon).", "r²SCAN elastic band in our DFT code, 3 runs (233 atoms): 1,414 to 2,103 s each on 16 vCPUs (AMD EPYC, Intel Xeon).", "HSE06 relaxation in our DFT code (231 atoms): 279 s on 16 vCPUs (AMD EPYC).", "HSE06 single point with a search for lower states in our DFT code (231 atoms): 31 s on one H200.", "HSE06 relaxation of a reaction's end in our DFT code, 2 runs (233 atoms): 199 to 215 s each on 16 vCPUs (AMD EPYC).", "HSE06 elastic band in our DFT code (233 atoms): 3,524 s on 32 vCPUs (Intel Xeon).", "HSE06 single point with a search for lower states in our DFT code, 3 runs (233 atoms): 570 to 968 s each on 32 vCPUs (AMD EPYC, AMD EPYC 9755).", "HSE06 relaxation of a reaction's end in our DFT code (231 atoms): 15 s on one H200.", "HSE06 single point with a search for lower states in our DFT code (231 atoms): 36 s on one H100.", "HISS single point with a search for lower states in our DFT code, 3 runs (233 atoms): 805 to 1,383 s each on 32 vCPUs (AMD EPYC, Intel Xeon).", "HISS single point with a search for lower states in our DFT code (231 atoms): 48 s on one H200.", "HISS single point with a search for lower states in our DFT code (231 atoms): 54 s on one H100.", "RPBE single point with a search for lower states in our DFT code, 5 runs (231 to 233 atoms): 116 to 182 s each on 16 vCPUs (AMD EPYC, Intel Xeon).", "r²SCAN+rVV10 single point with a search for lower states in our DFT code, 5 runs (231 to 233 atoms): 125 to 525 s each on 16 vCPUs (AMD EPYC, Intel Xeon).", "r²SCAN displacements of hydrogen in our DFT code, 3 runs (233 atoms): 331 to 685 s each on 16 vCPUs (AMD EPYC, Intel Xeon)."]}